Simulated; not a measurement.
{"fragment": "Ti(CH3)Cl", "formula": "TiCH3Cl", "covered_by": "Al(CH3)*, 8 in the cell, or 5.7 a nm²", "face": "Al₃Ti(110)", "about": "Part of a network of reactions for the thermal atomic layer deposition of Al3Ti on itself. The slab was cut from the crystal at rev-vdW-DF2's lattice (a = 3.833, c = 8.610 Å), and is 8.1 Å thick, with its lowest 57% of atoms held and Al outermost. In rev-vdW-DF2 it had the lowest surface energy of 23 endings of 9 low-index faces that aren't polar, each in its smallest cell, at chemical potentials midway between those of the film's equilibria with its two neighbouring solids. In rev-vdW-DF2's tests of this slab with Cl, CO and an adatom, a finer k-mesh than the energies' moved an energy of adsorption by up to 0.03 eV (1.9%), a wider cell (where the site was the same) by 0.007 eV (0.5%), and more held layers by 0.07 eV (4.5%), where the percentages are of those energies' mean size.", "method": "Plane-wave PAW DFT in our DFT code. rev-vdW-DF2 made the structures and vibrations, from starts that learned potentials proposed, and r²SCAN+rVV10, optB88-vdW and RPBE are single points on those structures. optB88-vdW is close kin to rev-vdW-DF2, so their agreement shows little. RPBE has no dispersion, so it binds large fragments too weakly, to the slab and to each other. A star marks what is adsorbed. Energies are electronic, with no zero-point energy unless they say so. PET-MAD ran with D3 dispersion. The slab is Al66Ti18, with its lowest 48 atoms held, in a cell of 1.40 nm² by 25 Å, with a dipole correction. Its k-mesh is 2×2 shifted for structures and 3×3 shifted for energies, which are extrapolated from a Gaussian smearing of 0.2 eV. Each energy had a search for lower electronic states. rev-vdW-DF2's also tested for a magnet, and the other methods have spin only where it found one. In a bond or a structure the slab's atoms are marked (s) and the layer's (l), and z is from the slab's highest atom under the layer alone. Atoms count as bonded within 1.22 times the sum of their covalent radii plus 0.1 Å, and hollows of different stacking aren't told apart. Wavenumbers are with the slab held still, so by the reduced mass the stretch of a bond to one of its atoms is too low, by up to about half where that atom is much the lighter. The layer is held still too, so the stretch of a heavy atom's bond to one of its light atoms can be several times too low. The layer's copies are spectators, and whatever the equation names is added to them. Every structure has that same count, which stay whole on the slab but are arranged anew, and its energy is taken against the layer alone, as its own search arranged it, which needn't be the lowest way. What is added can squeeze the spectators into the rest of a small cell, which can cost more than on a wide face at this coverage. Only a metal atom that is added, bare or in a complex, may bond to spectators, and not if one of its ligands is their like. Any other bond to one counts as another species, and so as another step. Whether such a layer would form, or last at a process's temperature, isn't tested here.", "the_layer_alone_in_rev-vdW-DF2": {"copies_by_their_bonds": {"Al to 5 Al": 3, "Al to 4 Al and 1 Ti": 2, "Al to 2 Al": 2, "Al to 3 Al and 1 Ti": 1}, "contacts_of_bonding_length_between_copies": {"Al–Al": 6}}, "known_errors": ["Against 9 binding energies of H, O and small molecules on Ru, Rh and Ir, derived from measurements, the mean absolute error was 0.33 eV (29% of the mean size) in rev-vdW-DF2, 0.49 (43%) in r²SCAN+rVV10, 0.33 (29%) in optB88-vdW and 0.29 (25%) in RPBE. In rev-vdW-DF2, all of them were too strong. RPBE's error is mostly that of NH₃ and two alkanes, which it binds too weakly or not at all. In rev-vdW-DF2, 7 differences between them of over 0.2 eV (0.61 on average) were 25% off, and 100% had the right sign. So rev-vdW-DF2 missed our pass mark (0.2 eV and 25%, with differences under 50% off and 85% right in sign). Trends between faces are barely tested. No measured case had a halogen, a precursor or a large ligand, or was on Mo or a compound.", "In all 26 whole reactions that were checked against tabulated enthalpies (of metal halides, carbonyls and RuO₄), all four methods put the way from the gaseous precursor to the film too far uphill, by a mean 1.6 to 1.9 eV a molecule (47% to 57% of the mean size). Their spread doesn't show this error, and how it's shared among the steps is unknown.", "That check is of clean faces. Among spectators only two values were checked, water's binding among O on Ru and CO's barrier to burning among O on Rh (with 0.44 of a layer, against the measured 0.5), and the mean absolute error was 0.18 eV (20% of the mean size) in rev-vdW-DF2, 0.33 (37%) in r²SCAN+rVV10, 0.18 (21%) in optB88-vdW and 0.27 (30%) in RPBE. These are too few for a pass.", "A lower arrangement may exist. A fragment that is no step's reactant has seldom had such a start.", "Of 161 random states and tops on covered faces, a search twice as long from another seed found one lower by over 0.1 eV for 29 (18%), by 1.12 eV at most, and only a higher one for 25. It found one for 1 of the 2 that had none.", "In 14 random cases with no spin in the narrower cells, VASP's r²SCAN+rVV10 gave the saddles' heights over their two ends within 0.008 eV of this program's on average (1.0% of their mean size), and 0.04 eV at worst."], "search": "The learned potential PET-MAD relaxed 68 starts, and then 32 changes to the lowest. Some were set aside, as it bonded to a spectator (13 starts); a spectator broke up (9 starts). Another learned potential relaxed the lowest again. DFT relaxed 5 of the proposed structures.", "reaction": "Ti(solid) + CH4(g) + HCl(g) → Ti(CH3)Cl* + H2(g)", "its_energy_eV": {"covered": {"rev-vdW-DF2": -1.56, "r²SCAN+rVV10": -1.7, "optB88-vdW": -1.64, "RPBE": -0.41, "range": "1.29 eV, 97% of their mean size (0.14 eV without RPBE)", "signs": "agree"}, "clean": {"rev-vdW-DF2": -1.58, "r²SCAN+rVV10": -1.76, "optB88-vdW": -1.67, "RPBE": -0.97}}, "rise_from_the_clean_face_eV": {"rev-vdW-DF2": 0.03, "r²SCAN+rVV10": 0.06, "optB88-vdW": 0.02, "RPBE": 0.56, "range": "0.54 eV, 322% of their mean size (0.04 eV without RPBE)", "signs": "too near zero to tell"}, "in_rev-vdW-DF2": {"bonded": "Ti to 5 Al; C to 1 Al; Cl to 1 Al; Ti to a spectator's Al; Ti to a spectator's C", "bonded_on_the_clean_face": "Ti to 4 Al and 1 Ti; C to 1 Al; Cl to 1 Al", "bonds_to_the_slab_Å": {"Ti1–Al(s)": [2.67, 2.77, 2.8, 2.9, 2.9], "C2–Al(s)": [2.17], "Cl6–Al(s)": [2.39]}, "own_bonds_Å": {"Ti1–C2": 2.25, "C2–H3": 1.12, "C2–H4": 1.1, "C2–H5": 1.1, "Ti1–Cl6": 2.53}, "bader_charge_e": -0.33, "bader_charges_e": {"Ti1": 1.15, "C2": -0.75, "H3": -0.02, "H4": 0.04, "H5": 0.05, "Cl6": -0.79}, "work_function_eV": {"the_layer_alone": 4.36, "with_it": 4.3}, "to_the_nearest_spectators_Å": ["Ti1–Al(l) 2.74", "Ti1–C(l) 2.45", "H5–H(l) 2.24", "H4–H(l) 2.42"], "structure_Å": "Ti1 0.00 0.00 1.21; C2 -1.49 -1.45 2.07; H3 -0.65 -1.47 2.80; H4 -1.94 -2.44 2.22; H5 -2.25 -0.71 2.36; Cl6 -1.25 1.88 2.33; Al(s) -0.22 0.02 -1.45; Al(s) 1.22 -2.13 -0.08; Al(s) -1.46 2.19 -0.02; Al(s) -1.48 -2.03 -0.03; Al(s) 1.23 2.19 -0.24; Al(l) 2.74 -0.07 1.15; C(l) 1.73 0.48 2.88; H(l) -3.77 0.63 3.32; H(l) -4.05 -3.47 2.84"}, "run_times": ["a search for a fragment's layers with the learned potential PET-MAD (194 atoms): 8,854 s on 16 vCPUs (AMD EPYC).", "anneals by molecular dynamics, and relaxations with a learned potential, and not DFT (124 atoms): 138 s on one shared H100.", "relaxations with a learned potential, and not DFT, 2 runs (124 to 130 atoms): 2 s each on one shared H100.", "rev-vdW-DF2 relaxation of a slab in our DFT code, 10 runs (124 to 130 atoms): 157 to 780 s each on 16 vCPUs (AMD EPYC, Intel Xeon).", "rev-vdW-DF2 single point on a slab in our DFT code, with a search for lower electronic states, 4 runs (124 to 130 atoms): 39 to 690 s each on 16 vCPUs (AMD EPYC, Intel Xeon).", "a search for a fragment's poses with the learned potential PET-MAD (90 atoms): 484 s on 16 vCPUs (AMD EPYC).", "a search for a fragment's poses among spectators with the learned potential PET-MAD (130 atoms): 903 s on 16 vCPUs (AMD EPYC).", "r²SCAN+rVV10 single point on a slab in our DFT code, with a search for lower electronic states, 2 runs (124 to 130 atoms): 127 to 366 s each on 16 vCPUs (AMD EPYC, Intel Xeon).", "optB88-vdW single point on a slab in our DFT code, with a search for lower electronic states, 2 runs (124 to 130 atoms): 47 to 69 s each on 16 vCPUs (AMD EPYC).", "RPBE single point on a slab in our DFT code, with a search for lower electronic states, 2 runs (124 to 130 atoms): 37 to 52 s each on 16 vCPUs (AMD EPYC, Intel Xeon).", "rev-vdW-DF2 force constants of an adsorbate by finite differences in our DFT code (130 atoms): 905 s on 16 vCPUs (Intel Xeon)."]}